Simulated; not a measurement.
{"formula": "LaY5In6", "space_group": "Immm", "property": "optical response and colour of a metal", "method": {"name": "r²SCAN", "program": "dft", "known_error": "In our tests on 21 metals, its reflectance near 633 nm missed the measured one by 4 percentage points in the median, but by 19 to 28 in copper, TiN and AuAl₂, and in an earlier test by 38 in VN."}, "notes": ["The spectrum is that of independent particles, without local fields or spin–orbit coupling. The free electrons' damping isn't calculated, but taken as 0.1 eV. The transitions between bands are smeared by 0.1 eV, and their lifetimes, which would smooth peaks and dips, are left out.", "A reflectance is a flat surface's at normal incidence, and the colour is that of its mirror reflection in daylight. They and ε are means over polarisations. The film is free-standing and has that mean ε, and the sunlight is AM1.5G. The sphere is far smaller than the wavelength, and a value for a range is a mean over photon energy.", "r²SCAN misplaces the f levels of La, so the transitions from or to them are unreliable.", "The lowest plasmon is taken as the first energy at which ε₁ rises through zero with an ε₂ under 2, or under 5 if that zero is sharp. The strongest peak of energy loss can lie far higher. Over 8 eV ε₁ often grazes zero, so the plasmon can be many eV wide, and another zero could have counted. Its energy hasn't been tested against measurement."], "values": {"unscreened_plasma_energy_of_free_electrons_eV": 3.35, "least_unscreened_plasma_energy_over_polarisations_eV": 3.1, "polarisation_of_plasmon_and_onset": "along a", "lowest_plasmon_eV": 12.29, "interband_onset_eV": null, "reflectance_percent": {"450 nm": 61, "550 nm": 62, "633 nm": 61, "650 nm": 61}, "permittivity_at_633_nm": {"ε1": -4.1, "ε2": 26}, "interband_ε2": {"0.5 eV": 19, "0.75 eV": 25, "1 eV": 39, "1.25 eV": 42, "1.5 eV": 35, "2 eV": 25, "3 eV": 11, "5 eV": 5.0}, "plasmonic_quality_−ε1/ε2_at_633_nm": 0.16, "colour_CIELAB": {"L*": 83, "a*": -1, "b*": 0, "C*": 1}, "sunlight_absorbed_by_an_opaque_piece_percent": 39, "daylight_through_a_10_nm_film_percent": 18, "width_of_hyperbolic_range_eV": 0.0, "absorption_of_a_small_sphere_in_water_um2_per_um3": {"400 to 700 nm": 15, "700 to 1350 nm": 3.7}, "mean_interband_ε2_from_800_to_2500_nm": 33}, "structure": {"cell": {"a": 5.379, "b": 7.523, "c": 16.134}, "sites": [["La", "2a", 0, 0, 0], ["Y", "2d", 0.5, 0, 0.5], ["Y", "4i", 0, 0, 0.331], ["Y", "4j", 0.5, 0, 0.1607], ["In", "4h", 0, 0.2325, 0.5], ["In", "8l", 0, 0.2586, 0.1712]], "relaxed_in": "r²SCAN", "starting_structure": "a calculated one from the Alexandria database"}, "ground_state": {"method": "r²SCAN", "program": "dft", "energy_above_hull_meV_per_atom": 23, "magnetic_order": "none"}, "notes_on_the_results": {"notes": ["The free electrons' plasma energy is 3.35 eV (3.6 along a, 3.1 along b and 3.3 along c). The plasmon is given for light polarised along a, where the crystal conducts best. That polarisation's ε₁ first rises through zero at 0.54 eV, but with an ε₂ of 24 that is too damped to count as a plasmon. The lowest zero that is sharp, or has little loss, is the plasmon at 12.29 eV.", "Up to 8 eV, the mean ε₂ of the transitions between bands has local peaks of 45 at 1.2 eV and 7.8 at 5.9 eV. For light polarised along a, the ε₂ of the transitions between bands is already over 1 at 0.3 eV, the lowest energy that is looked at, so no onset is given. A clear window, in which it stays under 1 just above the plasmon, is looked for only where the plasmon lies under 5 eV.", "Between 0.5 and 5 eV, a small sphere of it in water absorbs with its most prominent peak at 4.68 eV, where its cross-section for each volume is 91 μm² per μm³ and ε is −2.0 + 4.9i for the polarisation that absorbs most. The sphere's plasmon needs ε₁ near −3.5 and a small ε₂."]}, "run_times": {"this_property": ["r²SCAN single point with independent-particle optics (12 atoms, 200 k-points, 100-point k-mesh for the optics, 200 bands, k·p interpolation between the k-points): 3.2 min on 4 vCPUs (AMD EPYC)."]}}